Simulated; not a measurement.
{"material": "amorphous SiO₂/largely crystalline HfO₂ with an oxide layer of 75% Ce and 25% V", "family": "dipole layers between amorphous silica and largely crystalline hafnia", "design": {"dopant": "V", "codopant": "Ce", "share": 75}, "added_cations_1e14_per_cm2": {"Ce": 5.44, "V": 1.81}, "method": "Learned potentials made this structure. NEP89 quenched the two films, and PET-MAD relaxed them, and then, with every mass set to 25 u, melted the middle of the stack at 5000 K, held it at 3200 K for 4.5 ps, cooled it to 1400 K in 9 ps and then to 100 K, and relaxed it. r²SCAN at 500 eV (PAW, Γ point, dipole correction) then relaxed it for up to 12 steps, towards 0.12 eV/Å. Atoms tagged 0 stayed where the potentials put them, and those tagged 2 moved as one body. The undoped stacks' and crystalline oxides' values were calculated beforehand in the DFT code, with the same PAW files. A threshold shift is the vacuum step of a blank, which is the same stack with a layer of HfO₂, less this stack's.", "check_against_measurements": "This method missed its check: for six elements, differences between mean shifts were 0.32 V off, where 0.25 was allowed and predicting no change gives 0.44. That supports a large change's direction, and not its size. The other quantities are unchecked. No measured shift was compared for Ce. No measured shift was compared for V.", "limits": "There is no silicon channel, gate metal or fixed charge, and the layer was put at the interface by hand. The potentials have no explicit long-range electrostatics. PET-MAD's energies favour large dipoles more than r²SCAN's do, so it probably exaggerates differences between layers. The slab's free faces can set its gap. The melt's height is fixed by an assumed volume for each oxide, which the added thickness mostly repeats.", "note": "This is one small glass. Its step scatters from glass to glass by 0.6 to 1.2 V, depending on the layer, so only the mean of many is a prediction. A state's shares are as the DFT code divides it among the atoms, and another division would give other shares.", "zero_of_the_shifts": "The blank only adds HfO₂ to HfO₂, which should shift nothing, yet its vacuum step lies 0.26 ± 0.05 V from that of the stack with no layer, for an unknown cause. So the zero of these shifts is unsure by about that much, and those from the blank were mostly more negative than the measured ones.", "threshold_shift_of_all_cells_V": {"mean": -0.461, "standard_error": 0.061, "cells": 122, "mean_from_the_stack_with_no_layer": -0.198}, "r2SCAN": {"vacuum_step_hafnia_less_silica_eV": -1.591, "slab_gap_eV": 1.401, "highest_filled_state_shares": {"Si": 0.01, "O": 0.93, "Hf": 0.03, "Ce": 0.03, "V": 0.0}, "lowest_empty_state_shares": {"Si": 0.0, "O": 0.05, "Hf": 0.0, "Ce": 0.92, "V": 0.03}, "threshold_shift_V": 0.195, "largest_force_left_eV_per_angstrom": 0.071, "dopants": {"Ce": {"effective_coordination_number": 5.42, "oxygen_bond_angstrom": 2.263, "share_of_its_oxygens_on_Si": 0.5, "share_of_its_oxygens_on_Hf": 0.5}, "V": {"effective_coordination_number": 5.09, "oxygen_bond_angstrom": 1.828, "share_of_its_oxygens_on_Si": 0.18, "share_of_its_oxygens_on_Hf": 0.64}}, "Si_O_Si_bridges": 40, "oxygens_on_one_Si": 16, "O_O_bonds": 0}, "structure_from_the_learned_potentials": {"cell_angstrom": [10.5, 10.5, 29.0], "elements": "Si O O Si O O O O O O O O O O Si O O O O Si O Si O Si O O O Si O O Si O Si Si O O O O O Si O O Si Si Si Si Si O O O O O O Si Si O O O Si Si Si Si O O O O O O Si Si O O O O Hf O O Hf Hf O O Hf O O O O O Hf Hf O O Hf Hf O O Hf O O O O O Hf O O O Hf Hf Hf O O Hf O O O Hf O O O O O O O O Hf O Hf Hf Hf Hf O O O O O O O O Hf Hf Hf Hf O O O Ce O O O O Ce V Ce Ce O O O O Ce V O O O O O O O O O Ce", "tags": "1001111100110100100000001010110110011001000101000001100100111100111110012212212222211111122211212111212122211212122211221122112121112212122211111111111111111111111111111", "positions_angstrom": [[5.651, 5.418, 9.759], [6.033, 1.217, 6.15], [3.886, 8.082, 8.466], [3.267, 5.577, 11.804], [1.646, 0.348, 11.772], [9.805, 7.147, 11.176], [10.466, 0.537, 9.463], [6.383, 4.004, 10.051], [4.447, 2.524, 7.877], [1.002, 2.716, 5.113], [3.031, 4.25, 12.743], [6.966, 1.526, 10.347], [8.086, 0.843, 7.836], [1.354, 7.746, 9.52], [3.244, 1.565, 8.406], [6.092, 9.52, 7.682], [1.769, 6.058, 11.409], [9.304, 9.105, 7.885], [6.905, 5.936, 5.879], [1.547, 9.244, 5.717], [5.449, 5.414, 8.129], [9.769, 4.477, 8.346], [0.288, 3.91, 7.246], [2.596, 6.413, 5.84], [6.986, 9.772, 12.137], [10.462, 9.365, 5.438], [8.164, 9.776, 9.991], [6.982, 0.121, 6.852], [5.518, 4.76, 13.88], [4.168, 5.329, 10.464], [2.14, 1.703, 5.728], [8.082, 3.226, 11.861], [5.209, 6.359, 13.881], [4.805, 9.402, 8.653], [7.857, 9.764, 5.784], [8.822, 3.385, 9.189], [1.537, 2.287, 13.672], [8.753, 5.523, 7.656], [1.642, 5.239, 5.242], [1.036, 1.282, 10.544], [5.622, 3.816, 5.978], [9.032, 7.354, 5.821], [8.516, 5.862, 6.092], [6.819, 10.448, 10.69], [4.952, 2.414, 6.326], [10.155, 9.568, 15.007], [9.152, 8.893, 6.25], [4.192, 6.049, 5.821], [2.104, 0.169, 5.176], [2.278, 7.878, 5.135], [9.487, 4.816, 5.231], [2.432, 1.777, 9.798], [8.842, 8.757, 14.525], [5.515, 5.344, 6.493], [2.284, 7.912, 8.217], [5.439, 9.77, 10.105], [2.138, 6.531, 7.395], [2.01, 1.713, 7.364], [9.102, 10.416, 8.808], [1.646, 0.698, 13.379], [0.605, 6.56, 10.388], [7.649, 3.048, 10.311], [3.814, 0.082, 8.244], [1.738, 9.137, 7.321], [0.138, 5.316, 9.443], [0.174, 2.433, 11.26], [6.547, 6.634, 10.387], [0.169, 0.155, 13.869], [4.156, 0.412, 15.208], [0.465, 4.179, 5.656], [3.65, 2.209, 5.379], [6.586, 2.826, 16.183], [7.302, 10.127, 23.82], [2.054, 3.116, 23.838], [7.522, 8.369, 19.717], [2.054, 10.12, 23.826], [4.497, 6.613, 23.887], [2.373, 8.441, 19.719], [5.926, 3.116, 22.346], [9.741, 3.12, 23.884], [7.301, 3.123, 23.814], [0.681, 10.121, 22.354], [9.743, 6.623, 23.878], [5.939, 5.194, 18.289], [6.601, 7.164, 13.47], [0.981, 10.06, 20.21], [3.615, 6.617, 20.123], [9.339, 4.956, 15.907], [7.454, 4.875, 19.718], [2.054, 6.623, 23.836], [4.497, 3.111, 23.882], [0.683, 3.122, 22.363], [2.336, 4.822, 19.705], [5.195, 1.26, 14.301], [10.066, 4.87, 22.068], [8.07, 1.358, 16.308], [2.09, 8.368, 21.874], [0.996, 3.107, 20.288], [0.208, 6.381, 16.551], [5.805, 1.435, 18.414], [7.338, 8.37, 21.869], [10.155, 6.635, 18.543], [10.065, 8.372, 22.062], [0.862, 4.745, 18.419], [2.093, 4.873, 21.881], [8.596, 8.371, 23.451], [3.346, 1.363, 23.459], [7.304, 1.392, 19.794], [3.55, 5.456, 17.997], [7.34, 4.878, 21.865], [2.211, 1.378, 19.756], [4.497, 10.113, 23.884], [7.86, 6.371, 16.015], [9.743, 10.121, 23.877], [8.593, 1.371, 23.448], [7.337, 1.371, 21.862], [6.208, 3.189, 20.26], [6.104, 6.646, 20.228], [10.065, 1.374, 22.064], [4.81, 1.364, 22.062], [6.164, 10.034, 20.108], [0.45, 4.358, 14.569], [4.815, 4.867, 22.071], [3.346, 8.363, 23.46], [3.426, 10.281, 19.309], [5.054, 10.071, 17.885], [8.593, 4.87, 23.451], [10.058, 10.089, 18.504], [5.928, 10.117, 22.352], [3.679, 8.03, 18.102], [8.394, 4.248, 14.256], [8.695, 10.075, 19.995], [2.09, 1.376, 21.874], [4.814, 8.364, 22.069], [1.031, 6.667, 20.148], [7.303, 6.622, 23.83], [8.662, 3.177, 19.937], [0.684, 6.621, 22.359], [5.932, 6.617, 22.356], [3.349, 4.864, 23.464], [10.079, 3.104, 18.539], [8.715, 1.322, 18.279], [4.572, 9.472, 15.895], [8.877, 4.958, 18.065], [9.853, 2.858, 13.24], [1.026, 8.411, 18.21], [8.644, 6.59, 20.002], [6.908, 10.236, 16.769], [4.083, 6.651, 12.726], [7.826, 7.782, 11.764], [4.809, 6.598, 18.768], [6.974, 8.097, 15.722], [2.303, 7.381, 16.213], [3.339, 3.025, 19.224], [8.944, 8.326, 18.162], [9.526, 2.992, 16.538], [2.859, 0.105, 14.255], [6.51, 2.949, 13.843], [2.254, 4.173, 14.375], [0.805, 1.366, 18.353], [9.758, 10.415, 16.372], [4.9, 6.935, 15.358], [1.02, 8.706, 15.294], [2.455, 5.837, 14.752], [8.222, 1.588, 14.311], [6.072, 8.069, 18.17], [3.961, 1.142, 16.701], [3.186, 3.508, 15.582], [4.778, 3.21, 17.433]]}, "structure_after_r2SCAN": {"cell_angstrom": [10.5, 10.5, 29.0], "elements": "Si O O Si O O O O O O O O O O Si O O O O Si O Si O Si O O O Si O O Si O Si Si O O O O O Si O O Si Si Si Si Si O O O O O O Si Si O O O Si Si Si Si O O O O O O Si Si O O O O Hf O O Hf Hf O O Hf O O O O O Hf Hf O O Hf Hf O O Hf O O O O O Hf O O O Hf Hf Hf O O Hf O O O Hf O O O O O O O O Hf O Hf Hf Hf Hf O O O O O O O O Hf Hf Hf Hf O O O Ce O O O O Ce V Ce Ce O O O O Ce V O O O O O O O O O Ce", "tags": "1001111100110100100000001010110110011001000101000001100100111100111110012212212222211111122211212111212122211212122211221122112121112212122211111111111111111111111111111", "positions_angstrom": [[5.677, 5.48, 9.741], [6.033, 1.217, 6.15], [3.886, 8.082, 8.466], [3.245, 5.566, 11.701], [1.697, 0.212, 11.565], [9.809, 7.182, 11.152], [10.507, 0.516, 9.36], [6.398, 4.068, 10.092], [4.447, 2.524, 7.877], [1.002, 2.716, 5.113], [3.074, 4.152, 12.53], [6.806, 1.545, 10.172], [8.086, 0.843, 7.836], [1.345, 7.749, 9.512], [3.244, 1.565, 8.406], [6.092, 9.52, 7.682], [1.74, 6.038, 11.378], [9.304, 9.105, 7.885], [6.905, 5.936, 5.879], [1.547, 9.244, 5.717], [5.449, 5.414, 8.129], [9.769, 4.477, 8.346], [0.288, 3.91, 7.246], [2.596, 6.413, 5.84], [6.969, 9.916, 12.118], [10.462, 9.365, 5.438], [8.179, 9.852, 10.002], [6.982, 0.121, 6.852], [5.526, 4.714, 13.658], [4.171, 5.39, 10.389], [2.14, 1.703, 5.728], [8.105, 3.019, 11.717], [5.173, 6.289, 13.743], [4.805, 9.402, 8.653], [7.857, 9.764, 5.784], [8.796, 3.354, 9.107], [1.678, 2.137, 13.485], [8.753, 5.523, 7.656], [1.642, 5.239, 5.242], [1.077, 1.23, 10.424], [5.622, 3.816, 5.978], [9.032, 7.354, 5.821], [8.516, 5.862, 6.092], [6.78, 10.49, 10.636], [4.952, 2.414, 6.326], [10.134, 9.404, 14.583], [9.152, 8.893, 6.25], [4.192, 6.049, 5.821], [2.104, 0.169, 5.176], [2.278, 7.878, 5.135], [9.487, 4.816, 5.231], [2.471, 1.82, 9.79], [8.852, 8.61, 13.983], [5.515, 5.344, 6.493], [2.284, 7.912, 8.217], [5.434, 9.721, 10.11], [2.138, 6.531, 7.395], [2.01, 1.713, 7.364], [9.108, 10.423, 8.778], [1.708, 0.555, 13.161], [0.59, 6.569, 10.365], [7.604, 3.016, 10.187], [3.814, 0.082, 8.244], [1.738, 9.137, 7.321], [0.112, 5.304, 9.459], [0.23, 2.374, 11.15], [6.568, 6.692, 10.362], [0.173, 0.115, 13.588], [4.177, 0.271, 14.951], [0.465, 4.179, 5.656], [3.65, 2.209, 5.379], [6.632, 2.722, 15.854], [7.359, 9.963, 23.404], [2.111, 2.952, 23.422], [7.583, 8.2, 19.319], [2.111, 9.956, 23.409], [4.555, 6.448, 23.47], [2.403, 8.278, 19.32], [5.984, 2.952, 21.93], [9.799, 2.955, 23.468], [7.359, 2.959, 23.398], [0.738, 9.957, 21.938], [9.8, 6.459, 23.461], [6.003, 5.042, 17.885], [6.502, 7.177, 13.34], [1.023, 9.902, 19.796], [3.691, 6.453, 19.757], [9.369, 4.831, 15.576], [7.519, 4.71, 19.313], [2.111, 6.459, 23.42], [4.555, 2.946, 23.465], [0.741, 2.958, 21.947], [2.38, 4.648, 19.299], [5.133, 1.199, 14.048], [10.124, 4.706, 21.652], [8.07, 1.239, 15.978], [2.147, 8.204, 21.458], [1.04, 2.924, 19.861], [0.236, 6.25, 16.172], [5.905, 1.308, 18.028], [7.396, 8.206, 21.453], [10.211, 6.486, 18.141], [10.122, 8.208, 21.646], [0.917, 4.577, 17.999], [2.15, 4.709, 21.465], [8.654, 8.207, 23.035], [3.403, 1.199, 23.043], [7.395, 1.248, 19.398], [3.599, 5.247, 17.666], [7.397, 4.714, 21.449], [2.254, 1.205, 19.34], [4.554, 9.949, 23.468], [7.926, 6.262, 15.691], [9.8, 9.957, 23.461], [8.65, 1.207, 23.032], [7.394, 1.207, 21.446], [6.266, 3.045, 19.833], [6.166, 6.479, 19.813], [10.123, 1.21, 21.648], [4.867, 1.2, 21.646], [6.213, 9.878, 19.673], [0.492, 4.197, 14.274], [4.873, 4.703, 21.655], [3.403, 8.198, 23.044], [3.48, 10.1, 18.976], [5.105, 9.955, 17.601], [8.651, 4.706, 23.035], [10.104, 9.918, 18.094], [5.985, 9.952, 21.935], [3.696, 7.841, 17.731], [8.395, 4.113, 13.968], [8.752, 9.906, 19.593], [2.147, 1.211, 21.458], [4.871, 8.2, 21.652], [1.101, 6.506, 19.721], [7.36, 6.458, 23.414], [8.731, 3.013, 19.543], [0.741, 6.457, 21.943], [5.99, 6.453, 21.94], [3.406, 4.7, 23.048], [10.152, 2.923, 18.138], [8.81, 1.168, 17.906], [4.689, 9.338, 15.574], [8.929, 4.772, 17.679], [9.863, 2.639, 13.095], [1.059, 8.27, 17.799], [8.709, 6.428, 19.601], [6.972, 10.082, 16.473], [3.996, 6.642, 12.667], [7.86, 7.896, 11.768], [4.849, 6.435, 18.395], [7.007, 8.008, 15.517], [2.384, 7.293, 15.774], [3.395, 2.845, 18.857], [8.965, 8.158, 17.756], [9.572, 2.808, 16.122], [2.866, -0.121, 14.046], [6.491, 2.864, 13.52], [2.289, 3.93, 14.124], [0.874, 1.182, 17.913], [9.701, 10.181, 15.97], [4.843, 6.777, 15.245], [0.969, 8.511, 14.823], [2.457, 5.613, 14.568], [8.181, 1.411, 14.004], [6.098, 7.911, 17.805], [3.948, 0.95, 16.458], [3.259, 3.319, 15.342], [4.836, 3.098, 17.11]]}, "run_times": ["melt and quench of 2 cells with the learned potential PET-MAD, 64 runs (169 atoms): 2,076 to 7,426 s each on 4 vCPUs (AMD EPYC, Intel Xeon).", "r²SCAN relaxation, 126 runs (169 atoms): 527 to 4,284 s each on 16 vCPUs (AMD EPYC, Intel Xeon).", "HSE06 single point, 4 runs (169 atoms): 1,064 to 1,341 s each on 16 vCPUs (AMD EPYC, Intel Xeon).", "r²SCAN relaxation, with no result as it passed its time limit: 21,604 s on 16 vCPUs (Intel Xeon)."]}